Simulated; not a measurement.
{"formula": "Li4FeSbPo2O12", "space_group": "P1", "property": "refractive index and optical absorption", "method": {"name": "r²SCAN by independent particles, moved to HSE06's gap, without excitons, local fields, phonons or spin–orbit coupling", "program": "dft", "known_error": "We have no test on magnets, and in our tests on 54 other crystals with direct gaps over 1.2 eV, it missed the refractive index measured below the gap by 3% on average."}, "notes": ["The onsets share the error of HSE06's gap. In our tests on 44 magnetic insulators of 3d metals, HSE06 missed the measured gap, mostly an edge of absorption, by 0.7 eV on average, and was usually too wide.", "The remaining notes are on the crystal's structure and ground state.", "Nearly all the compounds of Po from which the hull is built are copies of like elements' compounds, so a missing competing phase is likelier than usual.", "r²SCAN can choose the wrong magnetic order, or give one to a crystal that really has none."], "caution": "Some of these results are doubtful; see the notes after them.", "values": {"refractive_index_at_long_wavelengths": 2.49, "electronic_permittivity": 6.21, "refractive_index_at_589_nm": 3.36, "refractive_index_at_589_nm_by_polarisation": {"at 29° from a": 3.18, "at 26° from c": 3.19, "at 32° from b": 3.71}, "birefringence_at_long_wavelengths": 0.135, "birefringence_at_589_nm": 0.527, "abbe_number": null, "onset_of_direct_absorption_at_1_per_μm_eV": 1.92, "onset_above_band_gap_eV": 0.19, "onset_of_direct_absorption_at_10_per_μm_eV": 1.99, "direct_absorption_at_589_nm_per_μm": 13, "efficiency_of_an_ideal_solar_cell_0.5_μm_thick_by_direct_absorption_percent": 22.0}, "structure": {"cell": {"a": 5.18, "b": 5.494, "c": 7.573, "alpha": 94.58, "beta": 89.84, "gamma": 90.09}, "sites": [["Li", "1a", 0, 0, 0], ["Li", "1a", 0.0041, 0.9866, 0.5357], ["Li", "1a", 0.5033, 0.5281, 0.9987], ["Li", "1a", 0.5077, 0.5204, 0.5306], ["Fe", "1a", 0.5027, 0.9451, 0.8012], ["Sb", "1a", 0.0039, 0.4325, 0.3001], ["Po", "1a", 0.0044, 0.4362, 0.8006], ["Po", "1a", 0.5023, 0.9371, 0.3013], ["O", "1a", 0.1492, 0.403, 0.5413], ["O", "1a", 0.1612, 0.103, 0.2372], ["O", "1a", 0.2068, 0.7436, 0.8741], ["O", "1a", 0.3154, 0.2359, 0.8761], ["O", "1a", 0.3279, 0.5944, 0.2367], ["O", "1a", 0.3718, 0.9025, 0.5512], ["O", "1a", 0.6379, 0.9082, 0.0541], ["O", "1a", 0.7004, 0.2487, 0.3917], ["O", "1a", 0.6736, 0.6141, 0.7542], ["O", "1a", 0.8183, 0.7321, 0.3892], ["O", "1a", 0.8261, 0.1003, 0.7535], ["O", "1a", 0.8578, 0.4125, 0.0623]], "relaxed_in": "r²SCAN", "starting_structure": "a guess, made by putting other elements into another crystal's structure, with its cell estimated from like compounds, by learned potentials and a fit to DFT's volumes"}, "ground_state": {"method": "r²SCAN", "program": "dft", "energy_above_hull_meV_per_atom": 97, "magnetic_order": "antiferromagnetic"}, "notes_on_the_results": {"notes": ["Every transition is moved up by 0.96 eV, which makes the least direct gap 1.81 eV, as in HSE06. The band gap in HSE06 is 1.72 eV, and without phonons nothing is absorbed between the two. The calculated cell, of 40 atoms, is nearly 4 copies of a smaller one, whose bands it folds together, so the least direct gap here may be an indirect gap of that smaller cell.", "The transition across r²SCAN's least direct gap is forbidden or nearly so: its Kane energy 2|p|²/m is under 0.01 eV. No transition at that point up to 3.0 eV higher has a mean Kane energy of 1 eV.", "The polarisations' onsets lie close together: their spread, from where one reaches 1 per μm to where all do, is 0.05 eV.", "Up to 9 eV, the mean ε₂, smoothed by 0.1 eV, has peaks of 6.7 at 2.3 eV and 5.0 at 3.6 eV.", "Light of 589 nm lies above the direct gap, so the index there is the real part of a complex one, which we haven't tested and which can change fast with the wavelength. The mean index doesn't rise from 656 nm to 486, where it is 3.19 and 2.17, so it has no Abbe number.", "Sunlight (AM1.5G) offers 21.9 mA/cm² above the band gap of 1.72 eV, of which a film 500 nm thick on a mirror, with no reflection at its front, absorbs 16.9 by direct transitions. With only the radiative loss of a perfect absorber with that gap, a film's efficiency would be 22.0%. That is as uncertain as the absorption near the edge.", "The shift exceeds the gap that it corrects, so the strength of the absorption near the edge is uncertain. Where that absorption is strong, the index is uncertain too, even at long wavelengths. In a magnet one shift for all transitions is crude, and those within an ion's own shell, which colour many such crystals, are missing. If p, d or f levels of Sb and Po form a band edge, spin–orbit coupling mixes them, which can brighten a weak or forbidden transition, though not one that parity forbids.", "The remaining notes are on the crystal's structure and ground state.", "The ground state's band edges weren't searched for again with spin–orbit coupling, so its gap with that may be too wide.", "Without a U, the gap in r²SCAN of a compound with moments on an open d shell can be several times too narrow."]}, "run_times": {"this_property": ["HSE06 single point with band energies (40 atoms, 3×3×3 k-mesh, bands at 9 k-points, spin-polarised): 4.6 min on 32 vCPUs (Intel Xeon).", "r²SCAN single point with independent-particle optics, 2 runs (40 atoms, 100 k-points, spin-polarised): 2.9 min (1 k-point for the optics, 59 empty bands) and 77 min (111 empty bands, k·p interpolation between the k-points) on 16 vCPUs (Intel Xeon).", "Together these used 24 vCPU-hours."]}}